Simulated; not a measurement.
{"step": "Si• + HCl → Si–Cl + H", "site": "a dangling bond on Si, backed by two Si and one O", "place": "0.5 Å into the Si from interface 1, the upper (001) face of Si under SiO₂", "stack": "HfO₂/SiO₂ on Si(001) (model 2)", "series": ["a molecule that passivates one dangling bond and frees an H atom (at H100, a dangling bond on Si, backed by two Si and one O) in a stack of HfO₂/SiO₂ on Si(001) (model 2), by the molecule"], "model": "The clean cell has 289 atoms and is 10.9 × 10.9 Å in the plane. It repeats 16 Å of Si, 6 Å of amorphous SiO₂, 11 Å of amorphous HfO₂ and 6 Å of amorphous SiO₂, with no vacuum. The cell is a periodic stack of 16 Å of Si(001), at its own r²SCAN lattice in the plane, and 11 Å of amorphous HfO₂, of about 9.3 g/cm³, with 6 Å of amorphous SiO₂ between them on each side. The channel's two faces have 24 Si–O and 4 Si–H bonds, and 2 Si–Si between their own atoms. The film has just enough oxygen to close every shell. The learned potentials NEP89 and PET-MAD melted the film and cooled it over about 160 ps, with restraints that kept the faces' chosen bonds, the layers and a small dipole, and kept it from crystallising. It was chosen from several such quenches for a clean gap and a weak field in the channel, in r²SCAN. r²SCAN made and undid 48 defects in it, to let it settle, and relaxed its atoms and its period. A real interface has many local structures, and this is only one model. The disorder of so small a cell leaves a built-in field of about 0.6 V/nm in the film, in HSE06, which shifts its levels with depth.", "method": "Plane-wave PAW DFT in our DFT code, with waves that fade out about a cutoff of 510 eV and end at 561, the one k-point (¼, ¼, ¼) and 0.01 eV of Gaussian smearing. A model of springs sketched routes for this step, with its possible partners and the sides from which they meet. A learned potential followed those, and proposed 3 routes. The meta-GGA r²SCAN took a single point at each one's top, and relaxed the ends of each, with all atoms free in a fixed lattice. It ran a climbing-image nudged elastic band of five inner images on 2 of them, and the one with about the lowest top is given, with a preference for the named bonds and for low ends. The screened hybrid HSE06 then relaxed that route's ends and band again. The values in the double range-separated hybrid HISS and the long-range corrected hybrid LC-ωPBE are single points on HSE06's structures. The values in r²SCAN+rVV10 and the GGA RPBE are single points on r²SCAN's structures. The periodic images of each stage's fitted dipole are removed by this study's own model of layered dielectrics. Every functional's start, top and end were solved with a search for lower electronic states. This is one step at one site of one model, and another mechanism can be lower. The energies have no vibrations, tunnelling or temperature.", "known_errors": "Against 10 measured activation energies of H₂'s reaction with dangling bonds and of the H's loss, with zero-point terms, HSE06 was 0.35 eV off on average (16% of their size). That missed our marks, but beat predicting no change between like cases. The others' mean misses were: HISS 0.36 eV (17%), r²SCAN 0.39 eV (18%). At the Si and Ge of a channel, its barriers counted from H₂ in the gas were on average 0.33 eV too low (21%), and its energies to free an H atom 0.48 eV too high (18%). Some of the measured barriers count from H₂ dissolved in the oxide, which could move that first error by 0.1 eV (6%) either way. Those are all in Si, SiGe, SiC or SiO₂, and no other material's, passivant's or step's energy was checked. In 162 cases drawn at random, a wider search from another seed found a top over 0.1 eV lower in r²SCAN for 11, by up to 1.05 eV (65% of its barrier). In 124 cases, VASP's r²SCAN barrier on the same structures differed by 0.01 eV on average (0.9%). A site alone was relaxed once from the clean stack's structure, with no search for lower forms. ", "conventions": "The reaction energy is the end's less the start's. Each is this route's own local minimum, with the reactants or the products side by side, and their lowest form can lie well under it. Atoms keep their numbers in the clean stack, but for added ones and the site's own H, which follow those, and z runs across the layers. Each near atom is given in one periodic image, so a bond may cross the cell's edge. An IAO charge is an atom's charge in our DFT code's intrinsic atomic orbitals.", "bonds_in_HSE06": {"broken": ["Cl290–H291"], "formed": ["Si89–Cl290"]}, "barrier_eV": {"HSE06": 0.59, "HISS": 0.69, "LC-ωPBE": 0.8, "r²SCAN": 0.53, "r²SCAN+rVV10": 0.53, "RPBE": 0.48}, "reverse_barrier_eV": {"HSE06": 0.49, "HISS": 0.65, "LC-ωPBE": 0.8, "r²SCAN": 0.41, "r²SCAN+rVV10": 0.42, "RPBE": 0.29}, "reaction_energy_eV": {"HSE06": 0.1, "HISS": 0.04, "LC-ωPBE": 0.0, "r²SCAN": 0.12, "r²SCAN+rVV10": 0.11, "RPBE": 0.19}, "eV over the neutral dangling bond alone and HCl in the gas": {"start": {"HSE06": 0.01, "HISS": -0.03, "LC-ωPBE": 0.01, "r²SCAN": -0.2, "r²SCAN+rVV10": -0.47, "RPBE": 0.31}, "top": {"HSE06": 0.59, "HISS": 0.65, "LC-ωPBE": 0.81, "r²SCAN": 0.33, "r²SCAN+rVV10": 0.06, "RPBE": 0.79}, "end": {"HSE06": 0.11, "HISS": 0.01, "LC-ωPBE": 0.01, "r²SCAN": -0.09, "r²SCAN+rVV10": -0.36, "RPBE": 0.5}}, "eV over the neutral passivated site alone and a free H atom": {"start": {"HSE06": -0.04, "HISS": 0.01, "LC-ωPBE": 0.07, "r²SCAN": -0.18, "r²SCAN+rVV10": -0.25, "RPBE": -0.03}, "top": {"HSE06": 0.55, "HISS": 0.69, "LC-ωPBE": 0.87, "r²SCAN": 0.35, "r²SCAN+rVV10": 0.28, "RPBE": 0.45}, "end": {"HSE06": 0.06, "HISS": 0.05, "LC-ωPBE": 0.07, "r²SCAN": -0.06, "r²SCAN+rVV10": -0.14, "RPBE": 0.16}}, "reaction_energy_between_the_separated_parts_eV": {"HSE06": 0.05, "HISS": -0.04, "LC-ωPBE": -0.06, "r²SCAN": -0.03, "r²SCAN+rVV10": -0.22, "RPBE": 0.34}, "agreement_of_the_functionals": {"spread_of_the_barrier": "0.32 eV, or 54% of HSE06's barrier", "all_give_the_reaction_energy_one_sign": false}, "paths": {"HSE06": {"distance_along_it_angstrom": [0.0, 0.87, 1.71, 2.52, 3.09, 3.66, 4.32], "uncorrected_energy_eV": [0.0, 0.04, 0.13, 0.59, 0.22, 0.13, 0.1], "lengths_angstrom": {"Si89–Cl290": [3.47, 3.25, 3.0, 2.27, 2.07, 2.07, 2.07], "Cl290–H291": [1.29, 1.29, 1.29, 1.58, 2.33, 2.71, 2.9]}}, "r²SCAN": {"distance_along_it_angstrom": [0.0, 0.8, 1.76, 2.54, 3.08, 3.7, 4.33], "uncorrected_energy_eV": [0.0, 0.04, 0.14, 0.53, 0.21, 0.14, 0.12], "lengths_angstrom": {"Si89–Cl290": [3.49, 3.29, 3.01, 2.3, 2.08, 2.08, 2.08], "Cl290–H291": [1.29, 1.29, 1.29, 1.58, 2.3, 2.71, 2.88]}}}, "hydrogen's_vibrations_in_r²SCAN": {"moving_atoms_with_all_others_held": ["H291"], "harmonic_modes_per_cm": {"start": [245, 264, 2788], "top": [129, 354, 386], "end": [133, 187, 305]}, "note": "The top's unstable mode needs atoms that are held here, so it isn't among these, and the top's zero-point term keeps a mode too many.", "zero_point_energy_to_add_eV": {"barrier": {"H": -0.15, "D": -0.106}, "reverse_barrier": {"H": 0.015, "D": 0.011}, "reaction_energy": {"H": -0.166, "D": -0.117}}}, "rates": {"about": "Estimates as (kT/h) exp(−barrier/kT), with any zero-point term above, and with no entropy or tunnelling. They are for atoms that already lie as at that end, so the supply of a reactant isn't in them. A barrier under 0.15 eV has none, nor has a path with no top between its ends, or an end that is held or that lies over a dip. The isotope ratio is from the harmonic partition functions of the modes above. An error of 0.1 eV is a factor of 18 at 125 °C, and of 6 at 400 °C.", "forward at 125 °C": {"log10_per_second": {"HSE06": 7.3, "HISS": 6.1, "LC-ωPBE": 4.7, "r²SCAN": 8.1, "r²SCAN+rVV10": 8.1, "RPBE": 8.7}, "spread_in_decades": 4.0, "rate_over_that_with_D_for_every_moving_H": 3.0}, "forward at 400 °C": {"log10_per_second": {"HSE06": 9.9, "HISS": 9.1, "LC-ωPBE": 8.3, "r²SCAN": 10.3, "r²SCAN+rVV10": 10.3, "RPBE": 10.7}, "spread_in_decades": 2.4, "rate_over_that_with_D_for_every_moving_H": 1.7}, "reverse at 125 °C": {"log10_per_second": {"HSE06": 6.5, "HISS": 4.5, "LC-ωPBE": 2.6, "r²SCAN": 7.5, "r²SCAN+rVV10": 7.4, "RPBE": 9.1}, "spread_in_decades": 6.5, "rate_over_that_with_D_for_every_moving_H": 1.0}, "reverse at 400 °C": {"log10_per_second": {"HSE06": 9.4, "HISS": 8.2, "LC-ωPBE": 7.0, "r²SCAN": 10.0, "r²SCAN+rVV10": 9.9, "RPBE": 10.9}, "spread_in_decades": 3.9, "rate_over_that_with_D_for_every_moving_H": 1.0}}, "electrons_in_HSE06": {"gap of Si, eV": 1.13, "start": {"iao_charges": {"Cl290": -0.21, "H291": 0.24, "Si89": 0.52}, "hirshfeld_spins": {"Si89": 0.56}, "localised orbitals over the valence edge of Si": [{"eV": -0.09, "spin": "up", "filling": 1.0, "largest_shares": {"Si89": 0.39, "Si83": 0.08, "Si86": 0.07}}]}, "top": {"iao_charges": {"Cl290": -0.2, "H291": 0.01, "Si89": 0.71}, "hirshfeld_spins": {"H291": 0.39, "Si89": 0.2, "Cl290": 0.17}, "localised orbitals over the valence edge of Si": [{"eV": 0.0, "spin": "up", "filling": 1.0, "largest_shares": {"H291": 0.32, "Si89": 0.18, "Cl290": 0.15, "Si83": 0.06}}]}, "end": {"iao_charges": {"Cl290": -0.3, "H291": 0.0, "Si89": 0.85}, "hirshfeld_spins": {"H291": 0.84}, "localised orbitals over the valence edge of Si": [{"eV": -2.54, "spin": "up", "filling": 1.0, "largest_shares": {"H291": 0.32}}]}}, "ends_in_HSE06": {"start": [{"atom": "Cl290", "bonds_angstrom": {"H291": 1.288}}, {"atom": "H291", "bonds_angstrom": {"Cl290": 1.288}}, {"atom": "Si89", "bonds_angstrom": {"O97": 1.651, "Si83": 2.323, "Si86": 2.326}, "bond_angles_degrees": [106.6, 108.1, 110.9]}], "end": [{"atom": "Cl290", "bonds_angstrom": {"Si89": 2.068}}, {"atom": "H291", "bonds_angstrom": {}}, {"atom": "Si89", "bonds_angstrom": {"O97": 1.636, "Cl290": 2.068, "Si83": 2.321, "Si86": 2.326}, "bond_angles_degrees": [106.9, 106.9, 108.7, 110.9, 111.4, 111.8]}]}, "near_atoms_in_HSE06_angstrom": {"start": {"H291": [-0.37, 1.52, 0.0], "Cl290": [-0.29, 0.44, -0.69], "O136": [2.69, -0.08, 0.71], "O178": [-1.11, -0.44, 2.61], "Si259": [-2.18, 0.81, 2.39], "O245": [-1.33, 2.2, 2.13], "O283": [-3.18, 0.45, 1.13], "O101": [2.92, 1.15, -1.45], "Si89": [-1.16, -1.94, -3.06], "O105": [-3.77, 0.33, -1.49], "Si90": [2.46, 1.54, -3.01], "O102": [-0.54, 3.78, -1.69], "O99": [-2.44, 2.32, -2.55], "O243": [1.18, 4.06, 0.1], "O97": [-2.28, -3.0, -2.47], "Si91": [-1.29, 3.37, -3.06], "Si86": [-2.33, -0.38, -4.33], "Si216": [0.24, 4.92, -0.91], "Si83": [0.34, -3.12, -4.37], "Si96": [-3.54, -4.01, -2.76], "Si78": [-3.79, -1.71, -5.6], "Si75": [-1.08, -4.53, -5.6]}, "top, those over 0.1 Å from the start": {"H291": [0.0, 0.0, 0.0], "Cl290": [-0.3, -0.82, -1.31]}, "end, those over 0.1 Å from the start": {"H291": [0.16, 1.41, -0.02], "Cl290": [-0.23, -1.09, -1.45]}}, "other_routes_in_r²SCAN": ["Its top lies 0.38 eV under the given one's, and in it Si81–Si90 also breaks, Si90–Cl290 also forms and Si89–Cl290 doesn't change as named."], "run_times": ["r²SCAN relaxation in our DFT code (289 atoms): 183 s on 16 vCPUs (AMD EPYC).", "r²SCAN single point with a search for lower states in our DFT code, 6 runs (288 to 290 atoms): 187 to 689 s each on 32 vCPUs (AMD EPYC, Intel Xeon).", "sketches of the reaction's routes from a model of springs: 5 s on 2 vCPUs (AMD EPYC).", "searches for saddles and their ends with a learned potential, and not DFT (290 atoms): 128 s on one shared H100.", "r²SCAN single point in our DFT code, 3 runs (290 atoms): 175 to 362 s each on 16 vCPUs (AMD EPYC, Intel Xeon).", "r²SCAN relaxation of a reaction's end in our DFT code, 8 runs (288 to 290 atoms): 311 to 772 s each on 16 vCPUs (AMD EPYC, AMD EPYC 9755, Intel Xeon, Intel Xeon 6975P-C).", "r²SCAN elastic band in our DFT code, 2 runs (290 atoms): 2,678 to 6,317 s each on 32 vCPUs (AMD EPYC, AMD EPYC 9755).", "HSE06 relaxation in our DFT code (289 atoms): 627 s on 32 vCPUs (AMD EPYC).", "HSE06 single point with a search for lower states in our DFT code, 2 runs (288 to 289 atoms): 57 to 73 s each on one H200.", "HSE06 relaxation of a reaction's end in our DFT code, 2 runs (290 atoms): 1,272 to 1,354 s each on 32 vCPUs (AMD EPYC).", "HSE06 elastic band in our DFT code (290 atoms): 399 s on one H100.", "HSE06 single point with a search for lower states in our DFT code, 4 runs (289 to 290 atoms): 67 to 76 s each on one H100.", "HSE06 relaxation of a reaction's end in our DFT code (288 atoms): 33 s on one H200.", "HSE06 relaxation of a reaction's end in our DFT code (289 atoms): 23 s on one H100.", "HISS single point with a search for lower states in our DFT code, 4 runs (289 to 290 atoms): 83 to 95 s each on one H100.", "HISS single point with a search for lower states in our DFT code, 2 runs (288 to 289 atoms): 76 to 122 s each on one H200.", "RPBE single point with a search for lower states in our DFT code, 6 runs (288 to 290 atoms): 125 to 244 s each on 32 vCPUs (AMD EPYC, Intel Xeon).", "r²SCAN+rVV10 single point with a search for lower states in our DFT code, 6 runs (288 to 290 atoms): 171 to 560 s each on 32 vCPUs (AMD EPYC, Intel Xeon).", "LC-ωPBE single point with a search for lower states in our DFT code, 4 runs (289 to 290 atoms): 137 to 159 s each on one H100.", "LC-ωPBE single point with a search for lower states in our DFT code, 2 runs (288 to 289 atoms): 136 to 143 s each on one H200.", "r²SCAN displacements of hydrogen in our DFT code, 2 runs (290 atoms): 814 to 1,149 s each on 16 vCPUs (AMD EPYC, Intel Xeon).", "r²SCAN displacements of hydrogen in our DFT code, which needed a larger machine: 715 s on 16 vCPUs (Intel Xeon).", "r²SCAN displacements of hydrogen in our DFT code (290 atoms): 386 s on 32 vCPUs (AMD EPYC)."]}